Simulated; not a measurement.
{"formula": "Ru5Rh7", "space_group": "Cmmm", "property": "Bader charges", "method": {"name": "r²SCAN, with Bader's analysis of the density", "program": "our DFT code", "known_error": "In our tests on over 100 crystals, our DFT code's and VASP's mean charges of an element differed by 0.01 e in the median, and by about 0.3 e at most, in perchlorates, where our DFT code's match a calculation with all the electrons."}, "notes": ["Sites are numbered by element in the order of the structure's list, and are given only where an element's atoms differ by 0.05 e or more.", "A Bader charge is not an oxidation state: in a salt it's usually smaller, and in an alloy it also counts how the atoms share the space.", "Our own script averages the atoms' charges, and gives any maximum of the density on a bond between two like atoms of a non-metal or metalloid to those atoms.", "Electrons between the atoms, as in an electride, count as an atom's unless the density has a maximum there."], "structure": {"cell": {"a": 5.363, "b": 16.109, "c": 3.786}, "sites": [["Ru", "2a", 0, 0, 0], ["Ru", "4f", 0.25, 0.25, 0.5], ["Ru", "4i", 0, 0.1669, 0], ["Rh", "2b", 0.5, 0, 0], ["Rh", "4i", 0, 0.3298, 0], ["Rh", "8q", 0.2457, 0.0835, 0.5]], "relaxed_in": "r²SCAN", "starting_structure": "a calculated one from the Alexandria database"}, "values": {"mean_charges_e": {"Ru": 0.14, "Rh": -0.1}, "charges_of_unlike_sites_e": {"Ru1": 0.19, "Ru2": 0.13, "Ru3": 0.14, "Rh1": -0.07, "Rh2": -0.13, "Rh3": -0.1}, "mean_basin_volumes_Å3": {"Ru": 13.4, "Rh": 13.8}}, "ground_state": {"method": "r²SCAN", "program": "our DFT code", "energy_above_hull_meV_per_atom": 37, "magnetic_order": "none"}, "run_times": {"this_property": ["Our DFT code, r²SCAN single point with Bader charges (12 atoms, 486 k-points): 66 s on 4 vCPUs (Intel Xeon)."]}}